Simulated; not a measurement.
{"formula": "C16H24N6O8", "space_group": "P-1", "property": "band gap under pressure", "method": {"name": "r²SCAN+rVV10, from cells of slightly less and more volume with the shape and atoms relaxed, at 0 K", "program": "dft", "known_error": "In our tests of r²SCAN on nine mostly stiff crystals without moments, the gap's dE/d ln V was on average 1.0 eV from the measured one and its dE/dP 7 meV per GPa, though a soft crystal's error per GPa can be many times that."}, "notes": ["Its molecules, chains or layers are only weakly bound to one another, so the modulus, and any slope per GPa, is rough.", "The remaining notes are on the crystal's structure and ground state.", "In a crystal of molecules, the gap in r²SCAN+rVV10 was typically 35 to 45% narrower than by G₀W₀ in our tests."], "values": {"gap_slope_with_pressure_meV_per_GPa": -106, "gap_slope_with_log_volume_eV": 2.03, "least_direct_gap_slope_with_log_volume_eV": 2.02, "hydrostatic_bulk_modulus_GPa": 19.1}, "structure": {"cell": {"a": 4.465, "b": 9.26, "c": 11.164, "alpha": 78.4, "beta": 84.73, "gamma": 87.23}, "sites": [["C", "2i", 0.052, 0.0938, 0.2569], ["C", "2i", 0.0872, 0.0209, 0.0491], ["C", "2i", 0.1196, 0.9438, 0.8435], ["C", "2i", 0.2458, 0.5228, 0.1227], ["C", "2i", 0.3021, 0.2582, 0.5573], ["C", "2i", 0.3938, 0.352, 0.64], ["C", "2i", 0.4044, 0.6765, 0.2711], ["C", "2i", 0.4169, 0.549, 0.2211], ["H", "2i", 0.0491, 0.3845, 0.9864], ["H", "2i", 0.0459, 0.8183, 0.5835], ["H", "2i", 0.12, 0.5469, 0.5858], ["H", "2i", 0.1981, 0.1862, 0.22], ["H", "2i", 0.1886, 0.0005, 0.301], ["H", "2i", 0.224, 0.1165, 0.0086], ["H", "2i", 0.2454, 0.9303, 0.0812], ["H", "2i", 0.2629, 0.0376, 0.8047], ["H", "2i", 0.2695, 0.8499, 0.8774], ["H", "2i", 0.2861, 0.9496, 0.5996], ["H", "2i", 0.2648, 0.7742, 0.2476], ["H", "2i", 0.2989, 0.7751, 0.6828], ["O", "2i", 0.0766, 0.6376, 0.0787], ["O", "2i", 0.105, 0.3113, 0.485], ["O", "2i", 0.2595, 0.4055, 0.0857], ["O", "2i", 0.4263, 0.1328, 0.5662], ["N", "2i", 0.16, 0.8614, 0.6455], ["N", "2i", 0.2769, 0.4897, 0.6413], ["N", "2i", 0.3873, 0.5526, 0.724]], "relaxed_in": "r²SCAN+rVV10", "starting_structure": "a measured one from the Crystallography Open Database"}, "ground_state": {"method": "r²SCAN+rVV10", "program": "dft", "energy_above_hull_meV_per_atom": 155, "band_gap_eV": 3.84, "magnetic_order": "none"}, "notes_on_the_results": {"notes": ["With 2% less and more volume (steps of 0.02 in ln V), and the shape and atoms relaxed, the pressure changes by +0.41 and −0.35 GPa, which is a bulk modulus of 19.1 GPa. Each 1% of volume changes a by 0.62%, b by 0.34% and c by −0.06%, and the angles too.", "The r²SCAN+rVV10 gap changes by −42 meV when squeezed and by +39 meV when stretched, so dE/d ln V is 2.03 eV and dE/dP is −106.1 meV per GPa.", "The gap stays direct, so the least direct gap has nearly the same slope."]}, "run_times": {"this_property": ["r²SCAN+rVV10 relaxation in a fixed cell, 11 runs (54 atoms, 96 k-points): from 27 s (1 step) to 2.9 min (9 steps) on 16 vCPUs (Intel Xeon), summing to 19 min.", "r²SCAN+rVV10 single point with band energies, 3 runs (54 atoms, bands at 44 k-points): from 7 s (20 k-points) to 32 s (24 k-points) on 16 vCPUs, summing to 53 s.", "Together these used 5.4 vCPU-hours."]}}